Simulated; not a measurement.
{"formula": "PbZnP2O7", "space_group": "P2_1/c", "property": "band gap", "method": {"name": "HSE06, without phonons or spin–orbit coupling, but for the values that name the coupling", "program": "dft", "known_error": "In our tests on 56 compounds of Tl, Pb or Bi, HSE06 without spin–orbit coupling missed the measured gap by 0.5 eV on average, and was usually too wide."}, "notes": ["HSE06's band edges were sought on its k-mesh, at points where the ground state's bands lie at or near their edges, and where its own levels pointed to a narrower gap. So a place that symmetry doesn't fix is usually taken from those bands, and is only rough.", "The change that spin–orbit coupling makes to the gap is from HSE06 made self-consistent with it.", "HSE06's band edges weren't searched for again with the coupling, so its gap with that may really be narrower.", "In our tests on 16 gaps under 4 eV, HSE06 with the coupling was 0.2 eV narrower than measured on average, and it can be 1 eV narrower in an ionic crystal.", "Coordinates of k are in the reciprocal axes of the conventional cell."], "caution": "The crystal's structure or ground state is in some doubt; see the notes after the results.", "structure": {"cell": {"a": 5.331, "b": 8.298, "c": 13.917, "beta": 112.42}, "sites": [["Pb", "4e", -0.014, 0.1704, 0.2792], ["Zn", "4e", 0.2762, 0.1503, 0.6061], ["P", "4e", 0.3403, 0.6988, 0.0189], ["P", "4e", 0.415, 0.5363, 0.6639], ["O", "4e", 0.1114, 0.6864, 0.912], ["O", "4e", 0.1788, 0.562, 0.6976], ["O", "4e", 0.284, 0.5977, 0.1006], ["O", "4e", 0.3263, 0.1196, 0.7629], ["O", "4e", 0.334, 0.6151, 0.551], ["O", "4e", 0.3775, 0.1665, 0.48], ["O", "4e", 0.4764, 0.1397, 0.1528]], "relaxed_in": "r²SCAN", "starting_structure": "a measured one from the Crystallography Open Database"}, "values": {"band_gap_eV": 5.84, "gap_type": "indirect, but nearly direct", "valence_top_at": "near k = (0.15, 0, 0.26)", "conduction_bottom_at": "Γ", "least_direct_gap_eV": 5.86, "least_direct_gap_at": "Γ", "band_gap_with_spin_orbit_eV": 5.33, "least_direct_gap_with_spin_orbit_eV": 5.35}, "ground_state": {"method": "r²SCAN", "program": "dft", "energy_above_hull_meV_per_atom": 0, "band_gap_eV": 4.92, "band_gap_with_spin_orbit_eV": 4.43, "magnetic_order": "none"}, "notes_on_the_results": {"notes": ["At their nearest, the two edges' k-points lie 0.26 Å⁻¹ apart.", "The remaining notes are on the crystal's structure and ground state.", "The ground state's band edges weren't searched for again with spin–orbit coupling, so its gap with that may be too wide."]}, "run_times": {"this_property": ["HSE06 single point with band energies (44 atoms, 18 k-points, bands at 7 k-points): 30 s on 32 vCPUs (AMD EPYC).", "HSE06 single point with band energies (44 atoms, 6 k-points, bands at 1 k-point): 18 s on 16 vCPUs (AMD EPYC).", "HSE06+SOC single point with band energies (44 atoms, 6 k-points, bands at 1 k-point): 93 s on 32 vCPUs (AMD EPYC).", "Together these used 70 vCPU-minutes."]}}